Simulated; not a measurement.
{"formula": "PdCu4Sb", "space_group": "F-43m", "property": "electric field gradients and quadrupole couplings", "method": {"name": "r²SCAN", "program": "dft", "known_error": "In our tests on 74 crystals, 83 quadrupole couplings of various elements lay typically 10% from the measured ones, and within 25% four times in five, though small ones can be far off."}, "notes": ["The gradients are for atoms at rest. Vzz is the tensor's principal value of largest size. A coupling is the size of eQVzz/h, for the isotope's tabulated quadrupole moment Q (Stone, IAEA, INDC(NDS)-0833, 2021).", "Spin–orbit coupling is left out, which can move the gradients at and beside Sb. In our tests it moved some heavy elements' by next to nothing, and Bi's in Bi₂Se₃ by over half."], "structure": {"cell": {"a": 6.918}, "sites": [["Pd", "4a", 0, 0, 0], ["Cu", "16e", 0.6256, 0.6256, 0.6256], ["Sb", "4c", 0.25, 0.25, 0.25]], "relaxed_in": "r²SCAN", "starting_structure": "a calculated one from the Alexandria database"}, "values": {"sites": {"Pd": {"Vzz_1e21_V_per_m2": 0.0}, "Cu": {"Vzz_1e21_V_per_m2": -5.14, "asymmetry": 0.0, "Vzz_axis": "along ⟨111⟩", "isotope": "63Cu", "quadrupole_coupling_size_MHz": 27.3, "highest_NQR_line_MHz": 13.7}, "Sb": {"Vzz_1e21_V_per_m2": 0.0}}}, "ground_state": {"method": "r²SCAN", "program": "dft", "energy_above_hull_meV_per_atom": 132, "magnetic_order": "none"}, "notes_on_the_results": {"notes": ["Among the atoms of Cu, Vzz lies along 4 different directions.", "By Löwdin's projections, Cu's d orbitals hold 9.79 electrons, and dxy + dx²−y² − (dxz + dyz)/2 − dz² is +0.02, with z along the axis of Vzz. These counts move charge from anions to cations, so they compare only between sites with like neighbours, and to about 0.03 electron. A positive imbalance makes Vzz more positive, but uneven p orbitals, which aren't counted, often outweigh it."]}, "run_times": {"this_property": ["r²SCAN single point with electric field gradients, 2 runs (6 atoms): 20 s (13×13×13 k-mesh) and 31 s (17×17×17 k-mesh) on 4 vCPUs (Intel Xeon).", "r²SCAN single point (6 atoms, 10×10×10 k-mesh): 13 s on 4 vCPUs (Intel Xeon).", "Together these used 4.3 vCPU-minutes."]}}